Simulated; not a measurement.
{"formula": "Ba2MgGa2P4", "space_group": "C2/m", "property": "point defect", "of": {"defect": "K on Ba's site"}, "method": {"name": "HSE06 supercell at one k-point, with the atoms held where r²SCAN left them after a search in PBEsol, and corrected for its size", "program": "VASP 6.6.1, with our DFT code for the band gap and the permittivities, and pydefect 0.10.1 for the correction"}, "notes": ["Charges from +1 to −1 were calculated, in a supercell of 54 atoms whose images lie 10.6 Å apart. There, at one mean-value k-point, away from Γ, VASP relaxed nine defect structures with PBEsol, and then, with r²SCAN, the best at each charge that the defect held. A relaxation stops, often at its first step in the second functional, once it is predicted to gain under 4 meV more in the first or 8 meV in the second, and that gain is counted. One that runs out of steps may have up to 50 meV left. The size correction (after Kumagai and Oba) uses a static permittivity of 18 to 36 by axis.", "This K has no valence electron left to give once the defect's charge is −1, so at +1 the further holes are on the host's atoms. Only the nearest neighbours are listed, so longer bonds may be left out."], "values": {"host_band_gap_eV": 0.91, "stable_charges": [1, -1], "transition_levels": [{"charges": "+1/-1", "above_valence_band_eV": 0.59, "below_conduction_band_eV": 0.33}]}, "structure": {"cell": {"a": 15.57, "b": 3.944, "c": 7.37, "beta": 108.85}, "sites": [["Ba", "4i", 0.1223, 0, 0.5443], ["Mg", "2a", 0, 0, 0], ["Ga", "4i", 0.3335, 0, 0.0152], ["P", "4i", 0.214, 0, 0.1839], ["P", "4i", 0.4794, 0, 0.2307]], "relaxed_in": "r²SCAN", "starting_structure": "a calculated one from the Alexandria database"}, "ground_state": {"method": "r²SCAN", "program": "our DFT code", "energy_above_hull_meV_per_atom": 72, "magnetic_order": "none"}, "notes_on_the_results": {"notes": ["VASP then ran HSE06 on two of the defect's structures and on the perfect cell, with the atoms held. Those are the states that were stable in r²SCAN or might become so, and the hybrid hasn't tested any other charge. The valence-band top is the perfect cell's highest level, moved by r²SCAN's step from its k-point to the true top, and the gap of 0.9 eV is HSE06's by our DFT code.", "As the Fermi level rises through the gap, the defect's charge goes from +1 to −1. (+1/−1) lies 0.59 eV above the valence-band top and 0.33 eV below the conduction-band bottom. It takes more than one electron at once (negative U), and there the charge 0 lies 0.32 eV higher by a hydrogen-like estimate.", "Counting from the valence-band top, the study from r²SCAN's energies, in the same gap, has (+1/−1) at 0.58 eV.", "At a charge of −1, it has 7 P at 3.28 to 3.48 Å, 3 Ba at 3.57 to 3.87 Å, 3 Ga at 3.70 to 3.88 Å and 1 Mg at 3.81 Å, where Ba had 7 P at 3.29 to 3.40 Å, 3 Ba at 3.65 to 3.94 Å, 3 Ga at 3.67 to 3.94 Å and 1 Mg at 3.84 Å. At a charge of +1, it has 6 P at 3.25 to 3.38 Å, 3 Ba at 3.61 to 4.01 Å, 3 Ga at 3.68 to 3.87 Å and 1 Mg at 3.78 Å, where Ba had 7 P at 3.29 to 3.40 Å, 3 Ba at 3.65 to 3.94 Å, 3 Ga at 3.67 to 3.94 Å and 1 Mg at 3.84 Å (of which 1 P is now 4.00 Å away), and two P have formed a bond of 2.32 Å.", "The remaining notes are on the crystal's structure and ground state.", "At its size, the gap in r²SCAN is typically 20 to 40% too narrow, by our tests, and can be under half the real one."], "on_the_method": {"known_error": "Only two deep acceptors' levels were checked, which were 0.06 and 0.13 eV deeper than measured."}}, "run_times": {"this_property": ["Our DFT code, r²SCAN single point (9 atoms, 48 k-points): 11 s on 4 vCPUs (AMD EPYC).", "Our DFT code, HSE06 single point with band energies (9 atoms, 80 k-points, bands at 5 k-points): 2.4 min on 16 vCPUs (AMD EPYC).", "Our DFT code, r²SCAN single point with band energies (9 atoms, 96 k-points, bands at 4 k-points): 13 s on 4 vCPUs (AMD EPYC).", "Our DFT code, r²SCAN DFPT Γ-point phonons, permittivity and Born charges with their ground state (9 atoms, 135 k-points, 450-point k-mesh for the density and further k-points of its own for the field's response): 72 s on 16 vCPUs (AMD EPYC).", "pydefect, finite-size charge corrections, 10 runs: 2 to 3 s each on 4 vCPUs (AMD EPYC), summing to 23 s.", "Its runs, timed or not, include those on the perfect crystal, and the semilocal search for the defect's structures."]}}